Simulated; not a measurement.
{"formula": "ZnSb", "space_group": "Pbca", "property": "point defect", "of": {"defect": "Sn on Sb's site"}, "method": {"name": "DD-RSH-CAM supercell at one k-point, with the atoms held where r²SCAN left them after a search in PBEsol, and corrected for its size", "program": "VASP 6.6.1, with our DFT code for the band gap and the permittivities, and pydefect 0.10.1 for the correction", "known_error": "Four deep acceptors' levels were 0.4 to 1.2 eV deeper than measured."}, "notes": ["Charges from +1 to −1 were calculated, in a supercell of 48 atoms whose images lie 9.9 Å apart. There, at one mean-value k-point, away from Γ, VASP relaxed eight defect structures with PBEsol, and then, with r²SCAN, the best at each charge that the defect held. A relaxation stops, often at its first step in the second functional, once it is predicted to gain under 4 meV more in the first or 8 meV in the second, and that gain is counted. One that runs out of steps may have up to 50 meV left. The size correction (after Kumagai and Oba) uses a static permittivity of 24 to 30 by axis.", "Only the nearest neighbours are listed, so longer bonds may be left out.", "A shallow level's depth isn't the hybrid's own, since the model takes its mass and permittivity from the study in r²SCAN."], "caution": "Some of these results are doubtful; see the notes after them.", "values": {"host_band_gap_eV": 0.58, "stable_charges": [0, -1], "transition_levels": [{"charges": "0/-1", "above_valence_band_eV": 0.0, "below_conduction_band_eV": 0.58, "kind": "shallow acceptor"}]}, "structure": {"cell": {"a": 6.218, "b": 7.732, "c": 8.136}, "sites": [["Zn", "8c", 0.0366, 0.1041, 0.1267], ["Sb", "8c", 0.1416, 0.5832, 0.8913]], "relaxed_in": "r²SCAN", "starting_structure": "a measured one from the Crystallography Open Database"}, "ground_state": {"method": "r²SCAN", "program": "our DFT code", "energy_above_hull_meV_per_atom": 1, "magnetic_order": "none"}, "notes_on_the_results": {"notes": ["VASP then ran DD-RSH-CAM on two of the defect's structures and on the perfect cell, with the atoms held. Those are the states that were stable in r²SCAN or might become so, and the hybrid hasn't tested any other charge. The valence-band top is the perfect cell's highest level, moved by r²SCAN's step from its k-point to the true top, and the gap of 0.6 eV is DD-RSH-CAM's by our DFT code. These values leave out spin–orbit coupling, which narrows the ground state's gap by 0.02 eV. DD-RSH-CAM's share of exact exchange falls from 100% at short range to 5% at long range, which is the inverse of the crystal's electronic permittivity, and is half way between at 0.4 Å.", "As the Fermi level rises through the gap, the defect's charge goes from 0 to −1. (0/−1) is shallow: no deeper state of its hole was found, and a hydrogen-like model with a calculated band mass of 0.21 free-electron masses binds it by under 0.01 eV. No positive state was found to be stable in the gap.", "Counting from the valence-band top, the study from r²SCAN's energies, in HSE06's gap of 0.6 eV, has (0/−1) shallow, under 0.01 eV from the valence-band top by a hydrogen-like model.", "At a charge of −1, it has 4 Zn at 2.62 to 2.77 Å and 1 Sb at 2.84 Å, where Sb had 4 Zn at 2.66 to 2.85 Å and 1 Sb at 2.81 Å.", "In DD-RSH-CAM some of the charge is in a band at a charge of 0, so that state is left out.", "These further numbers aren't settled. A state at a charge of 0 isn't counted, since some of the charge is in a band. If it is counted, then by DD-RSH-CAM's own states, at 0 and −1, (0/−1) lies 0.05 eV above the valence-band top. The energy of so spread a hole depends on the cell. At its one k-point, the perfect crystal's highest filled level lies 0.23 eV below the valence-band top, and the hole gains up to 0.09 eV by exchange with itself.", "Another form of this crystal is 2 meV per atom lower, so this one may be unstable to a distortion that this supercell can't hold.", "The remaining notes are on the crystal's structure and ground state.", "In r²SCAN, a gap as narrow as this crystal's is often half the real one, or less."]}, "run_times": {"this_property": ["Our DFT code, r²SCAN DFPT permittivity and Born charges with their ground state (16 atoms, 96 k-points, 8×8×8 k-mesh for the density and further k-points of its own for the field's response): 5.6 min on 16 vCPUs (AMD EPYC).", "Our DFT code, RPA@r²SCAN dielectric matrix at one q-point with its ground state (16 atoms, 2 k-points, 1,632 empty bands, 150 eV screening cutoff): 76 s on 16 vCPUs (Intel Xeon).", "Our DFT code, DD-RSH-CAM single point (16 atoms, 54 k-points): 4.2 min on 16 vCPUs (AMD EPYC).", "Our DFT code, DD-RSH-CAM's screened stand-in single point with band energies (16 atoms, 54 k-points, bands at 8 k-points): 8.5 min on 16 vCPUs (AMD EPYC).", "Our DFT code, r²SCAN single point (16 atoms, 24 k-points): 13 s on 4 vCPUs (AMD EPYC).", "Our DFT code, HSE06 single point with band energies (16 atoms, 54 k-points, bands at 8 k-points): 8.9 min on 16 vCPUs (AMD EPYC).", "Our DFT code, r²SCAN single point with band energies (16 atoms, 54 k-points, bands at 4 k-points): 18 s on 4 vCPUs (AMD EPYC).", "Our DFT code, r²SCAN DFPT Γ-point phonons, permittivity and Born charges with their ground state (16 atoms, 96 k-points, 8×8×8 k-mesh for the density and further k-points of its own for the field's response): 6.2 min on 16 vCPUs (AMD EPYC).", "pydefect, finite-size charge corrections, 8 runs: 2 s each on 4 vCPUs, summing to 16 s.", "Its runs, timed or not, include those on the perfect crystal, and the semilocal search for the defect's structures."]}}